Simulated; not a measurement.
{"formula": "ScHf3Pt12", "space_group": "P4/mmm", "property": "orbital make-up of the electronic states", "method": {"name": "r²SCAN, with Löwdin's projections of the states", "program": "our DFT code", "known_error": "In our tests on 61 crystals, our DFT code and VASP agreed within 0.05 eV on a centre and 1 point on a share nine times in ten, but another choice of orbitals often changes a share by 10 to 60% of itself, and typically moves a centre by 0.1 eV, or by 0.3 for an early metal's d and 0.7 for a metal's p."}, "notes": ["Our DFT code projects the states on free atoms' orbitals, made orthogonal by Löwdin's method, and our own script averages over energy, so counts and shares are approximate.", "A shell's centre is the mean energy of the middle 80% of its filled states, over all its element's atoms, and its marks are the means around their 10% and 90% points. Its count includes its share of the bonds, so a formally empty shell has one too.", "Energies are from the Fermi level, and states are counted down to −12 eV, or −17 for Sc 3d and Hf 5d. A shell may have gaps between its marks, so its centre is a mean and needn't be a level. Weight in a distant band can pull a mark far out, and the centre too.", "Densities of states are of both spins, and are converged to about 5%, except beside narrow peaks and in dips. Those at the Fermi level are averaged over about 0.1 eV, so beside a steep edge they take in its tail.", "The rest of the states lies in shells that aren't named, such as most elements' outer s, or in no orbital, as between the atoms. Most metals' empty p shells aren't projected on, so their neighbours' counts and shares take in part of that weight.", "The d shell of Sc is wide enough to take in part of the neighbours' states, so its weight in the filled states and at the Fermi level can be too high.", "These states are calculated without spin–orbit coupling, which would split Hf 5d and Pt 5d."], "structure": {"cell": {"a": 4.001, "c": 15.989}, "sites": [["Sc", "1a", 0, 0, 0], ["Hf", "1b", 0, 0, 0.5], ["Hf", "2g", 0, 0, 0.2472], ["Pt", "1c", 0.5, 0.5, 0], ["Pt", "1d", 0.5, 0.5, 0.5], ["Pt", "2h", 0.5, 0.5, 0.2505], ["Pt", "4i", 0, 0.5, 0.1254], ["Pt", "4i", 0, 0.5, 0.3751]], "relaxed_in": "r²SCAN", "starting_structure": "a calculated one from the Alexandria database"}, "values": {"filled_shells": {"Sc 3d": {"electrons_per_atom": 1.8, "centre_eV": -3.26, "lower_mark_eV": -6.0, "upper_mark_eV": -1.0}, "Hf 5d": {"electrons_per_atom": 2.9, "centre_eV": -4.04, "lower_mark_eV": -6.6, "upper_mark_eV": -1.3}, "Pt 5d": {"electrons_per_atom": 9.0, "centre_eV": -3.69, "lower_mark_eV": -6.0, "upper_mark_eV": -1.3}}, "states_at_the_fermi_level_per_eV_per_atom": 0.27, "mean_states_per_eV_per_atom_in_ranges_from_the_fermi_level": {"−1.5 to 0 eV": 0.65, "−0.3 to 0 eV": 0.39, "0 to 0.3 eV": 0.15, "0 to 1.5 eV": 0.26}, "shares_at_the_fermi_level_percent": {"Pt 5d": 83, "Hf 5d": 5, "Sc 3d": 1, "the rest": 10}, "states_at_the_fermi_level_per_eV_per_atom_of_its_element": {"Sc 3d": 0.056, "Hf 5d": 0.072, "Pt 5d": 0.3}}, "ground_state": {"method": "r²SCAN", "program": "our DFT code", "energy_above_hull_meV_per_atom": 0, "magnetic_order": "none"}, "notes_on_the_results": {"notes": ["Within 1.5 eV of the Fermi level the density of states, per eV and atom and averaged over about 0.1 eV, is highest (1.18) at +1.45 eV. Within 1.5 eV of the Fermi level it is lowest (0.033) at +0.40 eV."]}, "run_times": {"this_property": ["Our DFT code, r²SCAN single point with density of states (16 atoms, 243 k-points, 1,280-point k-mesh for the density of states): 64 s on 16 vCPUs (Intel Xeon)."]}}